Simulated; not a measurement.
{"formula": "Sr2TeS", "space_group": "R-3m", "property": "Seebeck coefficient against doping and temperature", "of": {"carriers": "electrons"}, "method": {"name": "Boltzmann equation at a constant relaxation time, on HSE06's bands with spin–orbit coupling, as our own script fitted them to its levels and r²SCAN's", "program": "The DFT code and BoltzTraP2 26.3.1", "known_error": "In our only tests with gaps over 1 eV in r²SCAN, on three oxides and TiCoSb, whose gaps reach 2.2 eV, it fell short of all 14 measured coefficients, typically by a third."}, "notes": ["BoltzTraP2 interpolated the bands from 227 k-points that symmetry leaves distinct, and misses further points near the edges by about 1 meV.", "Each mass is that of one parabolic band with as many electrons and the same conductivity or Seebeck coefficient.", "The values without an axis are for grains of all orientations side by side.", "While one sign of carrier conducts, the coefficient depends on how the relaxation time changes with energy, and not on its length. The second set of values has scattering in proportion to the density of states, which in doped crystals missed measurements by more, nearly always falling short, and sometimes had the wrong sign.", "The highest power factor is sought among the dopings of 10¹⁷ to 10²¹ per cm³ that give the coefficient the carriers' own sign, and leave the Fermi level within 0.5 eV of the gap.", "Doping only moves the Fermi level in the static crystal's bands, which is crude at 10²¹ per cm³. Phonon drag and polarons are left out, and whether the crystal can be so doped or so heated isn't calculated.", "The remaining notes are on the crystal's structure and ground state.", "The gap in r²SCAN+rVV10 is typically 20 to 30% too narrow, by our tests.", "With spin–orbit coupling a gap in r²SCAN+rVV10 is usually too narrow, so it needn't be nearer the real one than the gap without."], "values": {"net_doping_per_cm3": [1e+18, 1e+19, 1e+20, 1e+21], "seebeck_coefficient_microvolt_per_K": {"300 K": [-486, -291, -118, -29], "600 K": [-576, -379, -191, -58], "900 K": [-630, -432, -239, -85]}, "seebeck_coefficient_with_scattering_by_density_of_states_microvolt_per_K": {"300 K": [-437, -244, -85, -16], "600 K": [-528, -332, -149, -34], "900 K": [-580, -383, -193, -52]}, "seebeck_coefficient_by_axis_microvolt_per_K": {"a": {"300 K": [-486, -290, -118, -29], "600 K": [-576, -379, -191, -58], "900 K": [-629, -432, -239, -84]}, "c": {"300 K": [-487, -291, -118, -30], "600 K": [-577, -380, -191, -59], "900 K": [-630, -433, -240, -86]}}, "conductivity_over_relaxation_time_1e18_per_ohm_m_s": {"300 K": [0.074, 0.74, 7.2, 64], "600 K": [0.072, 0.71, 7.1, 64], "900 K": [0.07, 0.7, 6.9, 63]}, "conductivity_over_relaxation_time_by_axis_1e18_per_ohm_m_s": {"a": {"300 K": [0.075, 0.75, 7.3, 65], "600 K": [0.073, 0.72, 7.1, 64], "900 K": [0.07, 0.7, 7.0, 64]}, "c": {"300 K": [0.071, 0.71, 7.0, 63], "600 K": [0.07, 0.7, 6.9, 63], "900 K": [0.068, 0.68, 6.7, 63]}}, "fermi_level_above_the_conduction_band_bottom_eV": {"300 K": [-0.08, -0.02, 0.07, 0.36], "600 K": [-0.22, -0.1, 0.05, 0.35], "900 K": [-0.38, -0.19, 0.0, 0.34]}, "conductivity_mass_in_electron_masses": {"300 K": [0.38, 0.38, 0.39, 0.44], "600 K": [0.39, 0.39, 0.4, 0.44], "900 K": [0.4, 0.41, 0.41, 0.45]}, "seebeck_mass_in_electron_masses": {"300 K": [0.94, 0.95, 0.95, 0.97], "600 K": [0.95, 0.95, 0.96, 0.98], "900 K": [0.96, 0.96, 0.96, 0.99]}, "highest_power_factor_over_relaxation_time_1e10_W_per_m_K2_s": {"300 K": 10, "600 K": 28, "900 K": 50}, "doping_at_that_power_factor_per_cm3": {"300 K": 8e+19, "600 K": 2e+20, "900 K": 4e+20}, "seebeck_coefficient_at_that_power_factor_microvolt_per_K": {"300 K": -133, "600 K": -134, "900 K": -137}, "gap_of_these_bands_eV": 2.15}, "structure": {"cell": {"a": 4.47, "c": 22.08}, "sites": [["Sr", "6c", 0, 0, 0.2421], ["Te", "3a", 0, 0, 0], ["S", "3b", 0, 0, 0.5]], "relaxed_in": "r²SCAN+rVV10", "starting_structure": "a calculated one from the Alexandria database"}, "ground_state": {"method": "r²SCAN+rVV10", "program": "dft", "energy_above_hull_meV_per_atom": 42, "magnetic_order": "none"}, "notes_on_the_results": {"notes": ["The bands are r²SCAN's, corrected by a fit to HSE06's own levels at 56 k-points. Near the edges the fit misses a point that is left out of it by about 1 meV, on average.", "The bands have a gap of 2.15 eV, against a gap of 1.79 eV in r²SCAN with spin–orbit coupling.", "Within 0.3 eV of their bottom, the conduction bands have minima at the zone-boundary point k = (0, 0.5, 1) (3 valleys). Here k is in the reciprocal axes of the conventional cell. Valleys with a barrier of under 15 meV between them count as one."]}, "run_times": {"this_property": ["r²SCAN single point, 2 runs (4 atoms): 5 s (75 k-points) and 6 s (338 k-points) on 4 vCPUs (AMD EPYC).", "r²SCAN single point with band energies, 2 runs (4 atoms, 75 k-points): 5 s (bands at 8 k-points) and 6 s (bands at 69 k-points) on 4 vCPUs (AMD EPYC).", "r²SCAN+SOC single point with band energies, 3 runs (4 atoms, 75 k-points): from 8 s (bands at 8 k-points) to 14 s (bands at 42 k-points) on 4 vCPUs (Intel Xeon), summing to 33 s.", "r²SCAN+SOC single point with band energies, 2 runs (4 atoms, 75 k-points): 14 s (bands at 97 k-points) and 17 s (bands at 128 k-points) on 16 vCPUs (Intel Xeon).", "Gaussian-process model of a hybrid's correction to the bands, 3 runs: 1 s each on 4 vCPUs (AMD EPYC), summing to 3 s.", "HSE06+SOC single point with band energies, 2 runs (4 atoms, 49 k-points, light settings): 60 s (bands at 20 k-points) and 68 s (bands at 28 k-points) on 16 vCPUs (Intel Xeon).", "BoltzTraP2, band interpolation and Boltzmann transport (4 atoms, 4 bands, 227 irreducible k-points): 5 s on 4 vCPUs (AMD EPYC).", "BoltzTraP2, band interpolation and search for valleys (4 atoms, 4 bands, 227 irreducible k-points): 3 s on 4 vCPUs (AMD EPYC).", "Together these used 47 vCPU-minutes."]}}